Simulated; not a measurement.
{"material": "amorphous SiO₂/largely crystalline HfO₂ with an oxide layer of 75% Lu and 25% Pm", "family": "dipole layers between amorphous silica and largely crystalline hafnia", "design": {"dopant": "Pm", "codopant": "Lu", "share": 75}, "added_cations_1e14_per_cm2": {"Lu": 5.44, "Pm": 1.81}, "method": "Learned potentials made this structure. NEP89 quenched the two films, and PET-MAD relaxed them, and then, with every mass set to 25 u, melted the middle of the stack at 5000 K, held it at 3200 K for 4.5 ps, cooled it to 1400 K in 9 ps and then to 100 K, and relaxed it. r²SCAN in our DFT code at 500 eV (PAW, Γ point, dipole correction) then relaxed it for up to 12 steps, towards 0.12 eV/Å. Atoms tagged 0 stayed where the potentials put them, and those tagged 2 moved as one body. The undoped stacks' and crystalline oxides' values were calculated beforehand in our DFT code, with the same PAW files. A threshold shift is the vacuum step of a blank, which is the same stack with a layer of HfO₂, less this stack's. The learned potential is poor for open 4f shells, so it melted La in place of Pm, and only the DFT relaxation tells the two apart. There Pm is trivalent, with its 4f electrons held in the core, so their levels are left out of the gap.", "check_against_measurements": "This method missed its check: for six elements, differences between mean shifts were 0.32 V off, where 0.25 was allowed and predicting no change gives 0.44. That supports a large change's direction, and not its size. The other quantities are unchecked. No measured shift was compared for Lu. No measured shift was compared for Pm.", "limits": "There is no silicon channel, gate metal or fixed charge, and the layer was put at the interface by hand. The potentials have no explicit long-range electrostatics. PET-MAD's energies favour large dipoles more than r²SCAN's do, so it probably exaggerates differences between layers. The slab's free faces can set its gap. The melt's height is fixed by an assumed volume for each oxide, which the added thickness mostly repeats.", "note": "This is one small glass. Its step scatters from glass to glass by 0.6 to 1.2 V, depending on the layer, so only the mean of many is a prediction. A state's shares are as our DFT code divides it among the atoms, and another division would give other shares.", "caution": "Some of these results are doubtful; see the notes after them.", "zero_of_the_shifts": "The blank only adds HfO₂ to HfO₂, which should shift nothing, yet its vacuum step lies 0.26 ± 0.05 V from that of the stack with no layer, for an unknown cause. So the zero of these shifts is unsure by about that much, and those from the blank were mostly more negative than the measured ones.", "threshold_shift_of_all_cells_V": {"mean": -0.288, "standard_error": 0.068, "cells": 128, "mean_from_the_stack_with_no_layer": -0.024}, "r2SCAN": {"vacuum_step_hafnia_less_silica_eV": -1.233, "slab_gap_eV": 4.131, "highest_filled_state_shares": {"Si": 0.01, "O": 0.93, "Hf": 0.04, "Lu": 0.02, "Pm": 0.0}, "lowest_empty_state_shares": {"Si": 0.05, "O": 0.56, "Hf": 0.11, "Lu": 0.26, "Pm": 0.02}, "threshold_shift_V": -0.46, "largest_force_left_eV_per_angstrom": 0.106, "dopants": {"Lu": {"effective_coordination_number": 4.83, "oxygen_bond_angstrom": 2.182, "share_of_its_oxygens_on_Si": 0.68, "share_of_its_oxygens_on_Hf": 0.4}, "Pm": {"effective_coordination_number": 5.62, "oxygen_bond_angstrom": 2.402, "share_of_its_oxygens_on_Si": 0.69, "share_of_its_oxygens_on_Hf": 0.46}}, "Si_O_Si_bridges": 37, "oxygens_on_one_Si": 22, "O_O_bonds": 0}, "structure_from_the_learned_potentials": {"cell_angstrom": [10.5, 10.5, 29.0], "elements": "Si O O O O O Si O O O O O Si Si O Si O O O Si O O O Si O Si Si Si O O Si Si O Si Si Si O O O Si Si O Si O O Si O O O O O Si O Si O O O O Si O Si O Si O O O O O O O O O O O O O O O Hf Hf O O O O O Hf Hf Hf Hf O O O O O O O Hf O Hf Hf O Hf O Hf Hf O O O O O Hf O O O O O O Hf O O O Hf O O Hf Hf O Hf O O Hf O Hf Hf O Hf O O O O O O Hf Hf O Lu Lu O Pm Pm O O O O Lu O Lu O O O O Lu Lu O", "tags": "11011111001111111000010010000111011000100000100000101010101000101110011111122212122121211121221121222221222111211212211212111112221221221112221111111111111111111111", "positions_angstrom": [[9.769, 1.347, 11.666], [8.407, 8.656, 13.088], [5.498, 1.942, 7.701], [5.218, 8.085, 11.812], [8.185, 2.191, 16.256], [3.476, 7.944, 9.892], [2.485, 6.774, 9.317], [7.453, 10.322, 15.265], [8.62, 5.064, 6.601], [3.021, 6.167, 7.907], [3.218, 1.842, 12.375], [7.53, 3.704, 10.848], [4.789, 8.746, 10.367], [7.108, 2.709, 12.064], [5.093, 4.662, 15.604], [0.803, 3.397, 13.651], [6.839, 6.065, 11.548], [2.45, 4.68, 5.698], [6.457, 4.384, 7.93], [3.416, 8.642, 6.162], [3.221, 0.674, 7.341], [8.172, 5.78, 9.206], [1.993, 8.897, 6.958], [6.089, 3.212, 6.879], [0.332, 7.801, 12.671], [8.752, 9.887, 7.223], [2.376, 6.126, 6.392], [6.188, 8.374, 7.713], [5.011, 3.895, 5.875], [3.717, 2.062, 9.819], [4.498, 0.991, 11.812], [1.346, 7.066, 15.792], [9.232, 0.253, 5.924], [8.035, 5.238, 10.725], [9.991, 9.172, 12.991], [0.744, 7.982, 7.485], [3.233, 3.182, 7.694], [9.786, 8.64, 7.396], [1.07, 7.533, 9.014], [7.53, 5.58, 7.717], [8.826, 3.444, 6.502], [0.48, 1.343, 7.541], [0.002, 1.269, 5.982], [3.533, 9.895, 5.132], [2.358, 5.642, 10.438], [3.462, 3.5, 6.094], [7.404, 2.807, 6.031], [4.726, 8.61, 7.095], [8.807, 0.345, 8.542], [3.287, 2.171, 5.187], [6.082, 7.015, 13.854], [3.953, 1.818, 8.243], [2.395, 1.002, 16.495], [2.821, 0.724, 5.735], [5.634, 2.18, 11.617], [9.991, 2.781, 5.574], [8.157, 1.458, 11.986], [9.069, 2.975, 8.044], [5.53, 6.542, 12.372], [6.768, 6.92, 7.295], [9.789, 1.638, 8.601], [0.836, 6.633, 6.554], [6.098, 0.172, 16.178], [7.237, 9.408, 7.049], [4.523, 10.297, 10.67], [10.179, 1.852, 10.16], [10.486, 2.278, 12.771], [3.229, 7.18, 5.481], [1.272, 0.677, 5.22], [9.327, 5.482, 11.621], [4.249, 5.58, 12.293], [6.01, 8.546, 9.318], [0.842, 5.509, 19.776], [8.799, 5.273, 20.195], [6.216, 5.289, 19.91], [10.07, 5.293, 23.819], [2.013, 5.299, 23.858], [7.581, 3.551, 22.05], [2.745, 1.706, 18.263], [0.865, 0.043, 23.439], [6.182, 6.755, 17.834], [10.107, 3.543, 21.862], [2.014, 8.792, 23.858], [9.244, 3.788, 18.055], [4.814, 5.305, 23.8], [10.174, 10.339, 19.683], [3.445, 8.798, 22.324], [10.298, 3.747, 19.8], [6.604, 3.459, 15.555], [3.902, 3.448, 18.151], [4.816, 1.804, 23.802], [2.433, 6.829, 14.594], [10.107, 7.045, 21.862], [4.856, 7.05, 21.842], [9.229, 1.834, 20.051], [6.536, 0.383, 17.737], [8.698, 5.301, 22.346], [4.892, 0.174, 13.181], [8.697, 1.801, 22.346], [0.865, 7.046, 23.441], [7.583, 7.053, 22.051], [6.106, 0.053, 23.434], [4.814, 8.802, 23.798], [2.543, 8.981, 18.439], [0.866, 3.544, 23.441], [2.327, 0.045, 22.04], [4.854, 3.548, 21.846], [1.39, 5.678, 16.753], [7.049, 3.404, 13.538], [3.75, 5.24, 20.23], [6.107, 3.552, 23.433], [5.418, 1.613, 15.649], [6.146, 8.757, 19.801], [7.254, 5.302, 23.863], [3.829, 1.795, 20.184], [2.329, 3.548, 22.044], [10.07, 8.801, 23.818], [9.906, 5.028, 16.434], [6.608, 3.559, 17.924], [2.016, 1.794, 23.858], [10.267, 6.864, 15.354], [6.107, 7.052, 23.43], [6.44, 1.801, 19.832], [3.568, 7.099, 18.205], [5.065, 7.087, 19.683], [7.501, 5.37, 18.347], [3.598, 8.744, 20.21], [3.446, 1.797, 22.326], [7.257, 1.804, 23.868], [7.579, 0.054, 22.052], [5.156, 3.49, 19.73], [7.254, 8.804, 23.864], [3.445, 5.3, 22.326], [5.311, 0.014, 19.736], [2.326, 7.048, 22.039], [8.697, 8.803, 22.345], [8.955, 8.785, 20.234], [1.523, 0.307, 19.138], [5.219, 9.381, 15.667], [4.854, 0.051, 21.845], [10.074, 1.794, 23.815], [10.105, 0.041, 21.859], [9.976, 7.04, 19.729], [7.895, 1.906, 18.308], [1.605, 4.352, 12.575], [3.372, 1.345, 14.71], [9.39, 0.484, 15.808], [0.771, 8.473, 19.275], [8.706, 6.313, 13.597], [4.727, 6.818, 15.979], [9.247, 6.454, 17.918], [1.782, 8.36, 16.632], [1.848, 2.752, 14.64], [3.992, 10.43, 18.236], [3.279, 3.706, 11.233], [9.324, 0.332, 17.925], [6.381, 9.246, 13.694], [10.141, 10.28, 11.781], [7.924, 5.102, 15.973], [10.387, 9.922, 14.356], [10.216, 4.282, 14.529], [2.52, 5.077, 18.536], [1.948, 6.427, 12.541], [1.339, 3.134, 18.733]]}, "structure_after_r2SCAN": {"cell_angstrom": [10.5, 10.5, 29.0], "elements": "Si O O O O O Si O O O O O Si Si O Si O O O Si O O O Si O Si Si Si O O Si Si O Si Si Si O O O Si Si O Si O O Si O O O O O Si O Si O O O O Si O Si O Si O O O O O O O O O O O O O O O Hf Hf O O O O O Hf Hf Hf Hf O O O O O O O Hf O Hf Hf O Hf O Hf Hf O O O O O Hf O O O O O O Hf O O O Hf O O Hf Hf O Hf O O Hf O Hf Hf O Hf O O O O O O Hf Hf O Lu Lu O Pm Pm O O O O Lu O Lu O O O O Lu Lu O", "tags": "11011111001111111000010010000111011000100000100000101010101000101110011111122212122121211121221121222221222111211212211212111112221221221112221111111111111111111111", "positions_angstrom": [[9.964, 1.082, 11.563], [8.693, 8.288, 12.921], [5.498, 1.942, 7.701], [5.421, 7.89, 11.78], [8.585, 1.89, 16.054], [3.522, 7.807, 9.979], [2.482, 6.71, 9.333], [7.863, 10.053, 15.068], [8.62, 5.064, 6.601], [3.021, 6.167, 7.907], [3.541, 1.746, 12.421], [7.755, 3.495, 10.695], [4.847, 8.606, 10.406], [7.346, 2.493, 11.909], [5.389, 4.282, 15.438], [0.998, 3.094, 13.544], [7.062, 5.844, 11.474], [2.45, 4.68, 5.698], [6.457, 4.384, 7.93], [3.416, 8.642, 6.162], [3.221, 0.674, 7.341], [8.273, 5.714, 9.158], [1.993, 8.897, 6.958], [6.089, 3.212, 6.879], [0.626, 7.543, 12.427], [8.752, 9.887, 7.223], [2.376, 6.126, 6.392], [6.188, 8.374, 7.713], [5.011, 3.895, 5.875], [3.741, 1.956, 9.804], [4.761, 0.821, 11.855], [1.688, 6.735, 15.628], [9.232, 0.253, 5.924], [8.246, 5.045, 10.631], [10.245, 8.866, 12.749], [0.744, 7.982, 7.485], [3.233, 3.182, 7.694], [9.786, 8.64, 7.396], [1.097, 7.515, 9.014], [7.53, 5.58, 7.717], [8.826, 3.444, 6.502], [0.48, 1.343, 7.541], [0.002, 1.269, 5.982], [3.533, 9.895, 5.132], [2.423, 5.504, 10.385], [3.462, 3.5, 6.094], [7.404, 2.807, 6.031], [4.726, 8.61, 7.095], [8.807, 0.345, 8.542], [3.287, 2.171, 5.187], [6.375, 6.729, 13.757], [3.953, 1.818, 8.243], [2.816, 0.622, 16.305], [2.821, 0.724, 5.735], [5.888, 1.938, 11.445], [9.991, 2.781, 5.574], [8.367, 1.22, 11.899], [9.069, 2.975, 8.044], [5.765, 6.326, 12.282], [6.768, 6.92, 7.295], [9.789, 1.638, 8.601], [0.836, 6.633, 6.554], [6.527, -0.19, 16.032], [7.237, 9.408, 7.049], [4.545, 10.141, 10.741], [10.308, 1.77, 10.122], [10.758, 1.903, 12.704], [3.229, 7.18, 5.481], [1.272, 0.677, 5.22], [9.544, 5.239, 11.523], [4.477, 5.383, 12.157], [6.038, 8.499, 9.318], [1.275, 5.087, 19.512], [9.234, 4.856, 19.962], [6.64, 4.899, 19.709], [10.51, 4.848, 23.578], [2.453, 4.853, 23.617], [8.021, 3.105, 21.809], [3.167, 1.28, 18.099], [1.305, -0.402, 23.198], [6.55, 6.35, 17.61], [10.547, 3.097, 21.62], [2.454, 8.347, 23.617], [9.663, 3.413, 17.832], [5.255, 4.859, 23.559], [10.579, 9.91, 19.445], [3.885, 8.352, 22.083], [10.729, 3.339, 19.565], [6.959, 3.142, 15.412], [4.327, 3.002, 17.914], [5.256, 1.359, 23.561], [2.869, 6.556, 14.508], [10.547, 6.599, 21.621], [5.296, 6.604, 21.6], [9.653, 1.414, 19.827], [6.992, -0.03, 17.583], [9.138, 4.855, 22.105], [5.233, 0.024, 13.19], [9.138, 1.355, 22.105], [1.305, 6.6, 23.2], [8.023, 6.607, 21.81], [6.546, -0.393, 23.192], [5.255, 8.357, 23.557], [2.942, 8.575, 18.234], [1.307, 3.099, 23.2], [2.767, -0.401, 21.799], [5.295, 3.102, 21.604], [1.716, 5.323, 16.546], [7.298, 3.186, 13.377], [4.164, 4.805, 19.966], [6.548, 3.106, 23.192], [5.842, 1.278, 15.599], [6.546, 8.333, 19.585], [7.695, 4.857, 23.622], [4.274, 1.363, 19.954], [2.77, 3.102, 21.802], [10.51, 8.356, 23.577], [10.259, 4.657, 16.224], [7.018, 3.186, 17.737], [2.457, 1.349, 23.617], [10.65, 6.507, 15.08], [6.548, 6.607, 23.189], [6.884, 1.418, 19.631], [3.952, 6.684, 17.9], [5.453, 6.678, 19.439], [7.901, 5.003, 18.14], [3.994, 8.253, 19.973], [3.886, 1.352, 22.085], [7.698, 1.358, 23.627], [8.019, -0.391, 21.811], [5.587, 3.095, 19.494], [7.695, 8.358, 23.623], [3.886, 4.854, 22.085], [5.769, -0.385, 19.503], [2.767, 6.602, 21.798], [9.137, 8.358, 22.103], [9.368, 8.351, 19.988], [1.935, -0.114, 18.941], [5.699, 8.974, 15.548], [5.294, -0.395, 21.604], [10.515, 1.349, 23.573], [10.546, -0.404, 21.618], [10.416, 6.622, 19.497], [8.333, 1.524, 18.106], [1.84, 4.059, 12.524], [3.765, 1.349, 14.667], [9.848, 0.232, 15.573], [1.203, 8.068, 19.119], [8.953, 6.013, 13.489], [5.136, 6.476, 15.809], [9.641, 6.09, 17.692], [2.021, 8.037, 16.493], [1.939, 2.493, 14.674], [4.414, 10.007, 18.038], [3.455, 3.561, 11.154], [9.758, -0.027, 17.687], [6.713, 8.976, 13.564], [10.302, 10.003, 11.55], [8.253, 4.793, 15.802], [10.701, 9.604, 14.09], [10.347, 4.006, 14.275], [2.937, 4.642, 18.25], [2.182, 6.176, 12.491], [1.754, 2.708, 18.499]]}, "notes_on_the_results": {"known_limit": "Where our DFT code holds a lanthanide's 4f shell in the core, it uses pslibrary's PAW files with an added f projector. That projector was set by agreement with VASP, so a repeat in VASP isn't wholly independent. "}, "run_times": ["melt and quench of 2 cells with the learned potential PET-MAD, 64 runs (164 atoms): 2,552 to 5,030 s each on 4 vCPUs (AMD EPYC, Intel Xeon).", "r²SCAN relaxation in our DFT code, 128 runs (164 atoms): 147 to 1,136 s each on 16 vCPUs (AMD EPYC, Intel Xeon).", "HSE06 single point in our DFT code, 4 runs (164 atoms): 464 to 1,301 s each on 16 vCPUs (AMD EPYC, Intel Xeon)."]}